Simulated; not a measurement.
{"material": "amorphous Fe₆₆B₂₄Si₁₀", "nominal_atomic_percent": {"B": 24.0, "Fe": 66.0, "Si": 10.0}, "how_its_cells_were_made": "The learned potential PET-OMat-S 1.0 cooled 4 melts of about 100 atoms (starting temperature 2400 to 2600 K) at 67 to 72 K/ps, with its pressure corrected to DFT's, to 45% of their starting temperature, and then to 300 K in a few ps. VASP, in r²SCAN at one k-point, with collinear spin from a ferromagnetic start, then relaxed each glass's atoms and volume at 0 K. So fast a quench leaves more disorder than a real glass has, and the composition may really crystallise or unmix.", "cell": "Number 3 of 4. One cell's values scatter about the glass's.", "atoms_in_the_cell": {"B": 24, "Fe": 66, "Si": 10}, "structure": {"method": "A learned potential's quench, relaxed in r²SCAN by VASP.", "cubic_cell_side_angstrom": 10.084, "positions_angstrom": {"B": [[7.91, 7.18, 0.32], [9.88, 8.62, 6.77], [6.3, 0.55, 4.09], [6.12, 4.73, 1.05], [9.35, 2.13, 1.73], [7.46, 9.32, 8.06], [7.26, 1.9, 6.71], [1.14, 5.19, 10.02], [9.4, 9.59, 5.29], [5.59, 1.57, 7.28], [9.5, 1.98, 3.49], [8.71, 9.87, 9.25], [2.6, 6.51, 2.8], [0.85, 1.25, 7.81], [9.4, 2.99, 4.95], [3.87, 9.98, 1.77], [6.41, 1.34, 0.99], [0.75, 2.07, 0.68], [1.4, 1.08, 9.53], [0.88, 9.25, 4.32], [8.43, 3.48, 8.92], [4.13, 2.17, 6.64], [3.92, 6.46, 9.77], [0.85, 6.92, 9.14]], "Fe": [[6.02, 9.57, 2.15], [5.93, 4.13, 3.27], [1.59, 5.84, 4.49], [9.69, 3.96, 0.61], [9.5, 5.1, 5.55], [2.4, 5.64, 8.54], [9.74, 6.42, 0.73], [3.64, 3.83, 5.1], [1.0, 7.89, 2.62], [2.61, 8.03, 4.6], [4.69, 9.38, 4.31], [0.61, 1.2, 5.02], [4.33, 2.37, 8.79], [0.64, 9.37, 8.68], [4.25, 5.93, 3.97], [4.65, 1.46, 2.93], [4.76, 6.68, 7.9], [9.76, 7.64, 4.75], [7.53, 6.11, 4.43], [1.24, 2.25, 2.59], [7.61, 5.67, 7.03], [8.27, 0.5, 1.06], [9.84, 5.14, 8.34], [5.91, 6.88, 0.77], [7.07, 1.29, 8.83], [5.06, 3.0, 1.11], [4.34, 8.47, 0.1], [3.0, 0.39, 8.3], [4.17, 5.5, 1.64], [2.21, 6.89, 0.71], [7.6, 5.32, 9.52], [7.48, 3.62, 5.33], [2.82, 1.72, 0.88], [6.61, 3.59, 7.8], [1.47, 4.91, 2.06], [5.33, 9.34, 8.17], [8.01, 8.03, 6.39], [9.53, 10.0, 3.02], [6.96, 9.05, 0.01], [9.38, 2.84, 7.07], [9.01, 0.37, 7.2], [7.27, 1.88, 2.85], [8.75, 3.83, 3.11], [9.48, 1.76, 9.36], [8.18, 1.25, 4.99], [2.16, 2.27, 6.7], [3.28, 6.24, 6.2], [5.14, 4.76, 9.37], [5.6, 2.13, 5.18], [4.83, 0.64, 0.15], [1.24, 3.5, 4.52], [2.14, 9.46, 0.68], [7.64, 5.59, 1.94], [6.48, 10.05, 6.21], [3.83, 4.19, 7.43], [2.31, 0.05, 3.12], [3.82, 8.04, 2.39], [0.87, 6.91, 6.94], [8.26, 7.91, 2.27], [7.46, 8.96, 4.22], [1.59, 9.56, 6.34], [9.03, 7.71, 8.64], [1.5, 3.18, 8.83], [7.48, 3.12, 0.71], [2.68, 7.98, 8.47], [5.72, 7.45, 5.66]], "Si": [[1.51, 4.53, 6.65], [3.33, 3.54, 2.79], [3.07, 4.07, 0.17], [5.57, 5.03, 5.85], [3.02, 1.55, 4.73], [3.85, 8.68, 6.52], [5.98, 7.35, 3.13], [9.66, 5.99, 3.13], [9.88, 8.77, 0.72], [6.78, 7.35, 8.48]]}}, "density": {"method": "The volume that VASP's r²SCAN gave after the learned potential's quench.", "known_error": "Against 31 measured amorphous metals it was 3% high on average, and its root-mean-square error in a change was 9%.", "g_per_cm3": 6.84}}